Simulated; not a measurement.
{"formula": "CdTe", "space_group": "F-43m", "property": "the electronic permittivity and Born charges in a chosen functional, on the same structure", "method": {"name": "the electrons' response, starting from the crystal as relaxed in r²SCAN+rVV10", "program": "our DFT code", "settings": {"functional": "r2scan"}, "run_in": "r²SCAN", "as_run": ["Our DFT code calculated the response to a field by perturbation theory in r²SCAN, on the structure from r²SCAN+rVV10."], "by_quantity": ["birefringence: r²SCAN, on the structure from r²SCAN+rVV10, of the electrons alone, at long wavelengths; in size", "electronic permittivity: r²SCAN, on the structure from r²SCAN+rVV10", "refractive index: r²SCAN, on the structure from r²SCAN+rVV10, of the electrons alone, at long wavelengths"], "in_general": "Perturbation theory in the chosen functional, with no U, gives the electrons' response to a uniform field, with local fields and exchange and correlation. The structure and magnetic order stay the ground state's, so a difference between functionals is the electrons' alone. Against about 20 crystals' measurements, the mean permittivity in PBEsol was typically 10% high, in r²SCAN 4% high and in HSE06 2% off, more at narrow gaps. Our DFT code, or in a repeat VASP, gives the permittivity and the Born charges, and our own scripts impose the crystal's symmetry and the charges' sum rule, and take square roots for the indices."}, "notes": ["Our DFT code calculated the response to a field by perturbation theory in r²SCAN, on the structure from r²SCAN+rVV10."], "structure": {"cell": {"a": 6.52}, "sites": [["Cd", "4a", 0, 0, 0], ["Te", "4c", 0.25, 0.25, 0.25]], "relaxed_in": "r²SCAN+rVV10", "starting_structure": "a measured one from the Crystallography Open Database"}, "values": {"electronic_permittivity_in_r²SCAN": 7.49, "refractive_index_in_r²SCAN": 2.736, "birefringence_in_r²SCAN": 0}, "notes_on_the_results": {"notes": ["Electronic permittivity ε∞, with the ions held: 7.49. Well below the gap and above the vibrations, the mean gives a refractive index of 2.736.", "Born charges in e, as means over directions: Cd +2.22, Te −2.22."]}, "run_times": {"this_calculation": ["Our DFT code, r²SCAN single point (2 atoms, 7×7×7 k-mesh): 2 s on 4 vCPUs (Intel Xeon).", "Our DFT code, r²SCAN DFPT permittivity and Born charges with their ground state (2 atoms, 7×7×7 k-mesh, 10×10×10 non-uniform k-mesh for the field's response in a reduced basis): 59 s on 4 vCPUs (Intel Xeon).", "Together these used 4.1 vCPU-minutes."]}}